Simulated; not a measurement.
{"material": "amorphous SiO₂/largely crystalline HfO₂ with an oxide layer of 75% W and 25% Lu", "family": "dipole layers between amorphous silica and largely crystalline hafnia", "design": {"dopant": "Lu", "codopant": "W", "share": 75}, "added_cations_1e14_per_cm2": {"Lu": 1.81, "W": 5.44}, "method": "Learned potentials made this structure. NEP89 quenched the two films, and PET-MAD relaxed them, and then, with every mass set to 25 u, melted the middle of the stack at 5000 K, held it at 3200 K for 4.5 ps, cooled it to 1400 K in 9 ps and then to 100 K, and relaxed it. r²SCAN at 500 eV (PAW, Γ point, dipole correction) then relaxed it for up to 12 steps, towards 0.12 eV/Å. Atoms tagged 0 stayed where the potentials put them, and those tagged 2 moved as one body. The undoped stacks' and crystalline oxides' values were calculated beforehand in the DFT code, with the same PAW files. A threshold shift is the vacuum step of a blank, which is the same stack with a layer of HfO₂, less this stack's.", "check_against_measurements": "This method missed its check: for six elements, differences between mean shifts were 0.32 V off, where 0.25 was allowed and predicting no change gives 0.44. That supports a large change's direction, and not its size. The other quantities are unchecked. No measured shift was compared for Lu. No measured shift was compared for W.", "limits": "There is no silicon channel, gate metal or fixed charge, and the layer was put at the interface by hand. The potentials have no explicit long-range electrostatics. PET-MAD's energies favour large dipoles more than r²SCAN's do, so it probably exaggerates differences between layers. The slab's free faces can set its gap. The melt's height is fixed by an assumed volume for each oxide, which the added thickness mostly repeats.", "note": "This is one small glass. Its step scatters from glass to glass by 0.6 to 1.2 V, depending on the layer, so only the mean of many is a prediction. A state's shares are as the DFT code divides it among the atoms, and another division would give other shares.", "zero_of_the_shifts": "The blank only adds HfO₂ to HfO₂, which should shift nothing, yet its vacuum step lies 0.26 ± 0.05 V from that of the stack with no layer, for an unknown cause. So the zero of these shifts is unsure by about that much, and those from the blank were mostly more negative than the measured ones. This layer's mean shift is negative from the blank and positive from the stack with no layer, so the calculation doesn't show which way it moves a threshold.", "threshold_shift_of_all_cells_V": {"mean": -0.038, "standard_error": 0.074, "cells": 126, "mean_from_the_stack_with_no_layer": 0.243}, "r2SCAN": {"vacuum_step_hafnia_less_silica_eV": -1.224, "slab_gap_eV": 3.328, "highest_filled_state_shares": {"O": 0.94, "Si": 0.0, "Hf": 0.04, "W": 0.0, "Lu": 0.01}, "lowest_empty_state_shares": {"O": 0.4, "Si": 0.01, "Hf": 0.02, "W": 0.56, "Lu": 0.0}, "threshold_shift_V": -0.472, "largest_force_left_eV_per_angstrom": 0.12, "dopants": {"Lu": {"effective_coordination_number": 6.13, "oxygen_bond_angstrom": 2.24, "share_of_its_oxygens_on_Si": 0.23, "share_of_its_oxygens_on_Hf": 0.31}, "W": {"effective_coordination_number": 4.08, "oxygen_bond_angstrom": 1.797, "share_of_its_oxygens_on_Si": 0.17, "share_of_its_oxygens_on_Hf": 0.3}}, "Si_O_Si_bridges": 45, "oxygens_on_one_Si": 6, "O_O_bonds": 0}, "structure_from_the_learned_potentials": {"cell_angstrom": [10.5, 10.5, 30.0], "elements": "O O O O O Si Si O O O O O O O Si O O Si O O O Si Si Si Si O O Si O O O Si O Si O O O O O O O Si O O O Si O Si O O Si Si O O Si O Si O O Si Si O O O Si O Si O O Si O Si O O O O Hf Hf O Hf Hf O O O O O O O O Hf O O Hf Hf O Hf O Hf Hf O O O Hf O Hf Hf O Hf O Hf O O O O Hf O Hf Hf O Hf O Hf O Hf O O O O O O O O O O O O O O O Hf Hf Hf O O W O O O O O O O O Lu W O O O O O W W W O W O O O O Lu O O O", "tags": "00010000110000011110000101110100111110010010011010111110110100111001111021121221221111122221212221111121122211212212122211121112221211222121211211111111111111111111111111111", "positions_angstrom": [[8.595, 2.858, 5.062], [7.49, 2.323, 7.373], [4.572, 2.184, 7.657], [3.852, 6.548, 12.425], [8.938, 7.068, 8.314], [7.246, 3.088, 5.964], [4.482, 1.883, 6.068], [7.182, 4.684, 6.246], [7.418, 3.754, 11.665], [3.277, 2.523, 10.1], [0.291, 10.341, 7.727], [3.583, 8.041, 5.61], [9.866, 8.601, 6.021], [5.073, 6.066, 6.175], [10.054, 2.414, 5.665], [9.967, 4.508, 11.456], [2.033, 4.562, 11.673], [4.54, 1.859, 9.25], [5.836, 2.47, 10.04], [5.875, 2.416, 5.384], [7.478, 7.368, 6.212], [3.532, 6.531, 6.215], [8.811, 2.454, 8.295], [4.271, 7.957, 11.85], [6.568, 6.095, 6.749], [8.69, 3.708, 9.292], [2.234, 10.079, 10.328], [2.067, 1.778, 14.129], [2.935, 6.519, 7.735], [3.568, 5.014, 9.645], [10.207, 0.818, 5.327], [3.209, 9.513, 6.198], [2.829, 3.144, 14.044], [10.173, 8.426, 11.418], [0.644, 9.37, 12.306], [2.092, 0.961, 12.722], [9.017, 1.142, 9.232], [2.65, 5.409, 5.401], [6.499, 6.269, 8.37], [4.563, 0.261, 9.436], [4.184, 0.282, 5.823], [2.167, 3.931, 5.942], [0.977, 5.501, 9.465], [8.343, 9.506, 7.839], [10.048, 2.59, 7.275], [7.64, 6.929, 9.312], [5.977, 1.944, 12.734], [9.527, 10.202, 8.737], [8.028, 5.939, 10.5], [0.786, 3.398, 5.238], [3.345, 3.978, 10.854], [2.097, 10.026, 11.97], [9.931, 9.218, 9.994], [4.076, 8.249, 10.207], [0.738, 5.43, 11.071], [2.064, 4.099, 7.576], [3.484, 9.542, 9.399], [3.358, 9.164, 12.522], [1.741, 9.798, 5.603], [8.53, 4.431, 10.719], [8.673, 8.107, 7.045], [3.147, 9.31, 7.8], [0.458, 6.979, 11.445], [5.863, 8.162, 12.247], [7.24, 8.71, 11.611], [3.262, 2.797, 5.537], [2.335, 5.307, 8.647], [7.166, 8.311, 10.022], [9.338, 0.426, 16.519], [5.989, 3.032, 11.558], [8.714, 8.167, 12.093], [0.245, 10.005, 6.137], [3.896, 2.74, 24.871], [1.895, 10.42, 17.898], [8.051, 7.049, 18.903], [1.455, 2.739, 24.932], [8.777, 0.9, 20.71], [2.604, 4.488, 24.506], [9.104, 7.988, 22.917], [1.002, 9.68, 19.686], [0.016, 6.238, 23.407], [9.145, 9.743, 24.867], [4.991, 6.239, 21.241], [2.497, 9.799, 21.02], [5.046, 9.736, 21.217], [7.45, 1.119, 19.123], [10.055, 4.707, 19.082], [9.144, 2.742, 24.87], [6.703, 2.74, 24.924], [2.603, 0.988, 24.505], [6.384, 0.991, 23.106], [7.635, 6.176, 21.166], [7.85, 4.49, 24.498], [3.659, 4.611, 20.817], [1.455, 9.736, 24.93], [0.018, 2.74, 23.401], [9.107, 0.996, 22.913], [0.743, 2.846, 19.332], [3.764, 0.915, 20.877], [7.715, 9.54, 20.486], [2.289, 1.897, 20.087], [5.313, 7.988, 19.334], [2.604, 7.987, 24.507], [8.625, 3.372, 16.466], [1.145, 6.315, 19.636], [5.266, 6.24, 23.397], [6.38, 4.491, 23.107], [7.851, 7.989, 24.499], [8.01, 7.233, 16.004], [6.215, 2.726, 19.496], [3.856, 0.991, 22.919], [1.492, 6.311, 17.538], [6.704, 6.241, 24.923], [3.897, 9.743, 24.877], [8.864, 7.839, 20.698], [3.855, 7.994, 22.92], [3.762, 8.046, 20.769], [7.853, 0.991, 24.497], [1.132, 0.989, 23.115], [0.019, 9.738, 23.4], [10.259, 6.208, 21.226], [8.809, 4.475, 20.803], [2.535, 6.331, 21.114], [5.266, 2.74, 23.398], [4.844, 2.778, 21.218], [10.246, 2.882, 21.145], [7.673, 2.704, 21.037], [1.13, 4.491, 23.12], [1.457, 6.238, 24.938], [3.9, 6.24, 24.874], [10.17, 9.701, 21.293], [6.705, 9.741, 24.925], [7.37, 9.42, 17.431], [10.291, 0.912, 19.389], [9.101, 4.496, 22.915], [3.853, 4.494, 22.917], [9.145, 6.239, 24.878], [7.484, 4.385, 19.176], [1.132, 7.984, 23.118], [6.21, 9.89, 19.075], [5.266, 9.741, 23.401], [6.303, 6.19, 19.55], [4.94, 4.564, 19.298], [6.382, 7.991, 23.108], [3.015, 9.993, 16.597], [10.339, 8.441, 16.083], [10.372, 8.035, 19.324], [5.71, 2.889, 17.369], [6.276, 5.759, 17.322], [0.487, 2.5, 17.285], [4.643, 3.958, 11.858], [4.604, 9.827, 17.311], [2.495, 8.424, 15.999], [3.602, 5.061, 13.924], [8.479, 8.905, 16.112], [2.748, 0.766, 15.289], [7.296, 10.283, 12.051], [8.009, 9.561, 14.534], [8.266, 1.691, 14.435], [10.053, 5.776, 15.86], [6.988, 0.698, 13.702], [0.94, 6.86, 15.962], [9.765, 2.066, 16.03], [4.967, 1.002, 19.284], [5.27, 4.44, 16.568], [2.069, 4.42, 19.58], [2.358, 8.031, 19.304], [3.577, 4.848, 16.437], [5.747, 0.301, 14.802], [8.547, 5.43, 17.442], [1.892, 6.256, 14.597], [0.489, 2.006, 14.612], [5.605, 4.47, 14.825]]}, "structure_after_r2SCAN": {"cell_angstrom": [10.5, 10.5, 30.0], "elements": "O O O O O Si Si O O O O O O O Si O O Si O O O Si Si Si Si O O Si O O O Si O Si O O O O O O O Si O O O Si O Si O O Si Si O O Si O Si O O Si Si O O O Si O Si O O Si O Si O O O O Hf Hf O Hf Hf O O O O O O O O Hf O O Hf Hf O Hf O Hf Hf O O O Hf O Hf Hf O Hf O Hf O O O O Hf O Hf Hf O Hf O Hf O Hf O O O O O O O O O O O O O O O Hf Hf Hf O O W O O O O O O O O Lu W O O O O O W W W O W O O O O Lu O O O", "tags": "00010000110000011110000101110100111110010010011010111110110100111001111021121221221111122221212221111121122211212212122211121112221211222121211211111111111111111111111111111", "positions_angstrom": [[8.595, 2.858, 5.062], [7.49, 2.323, 7.373], [4.572, 2.184, 7.657], [3.879, 6.557, 12.328], [8.938, 7.068, 8.314], [7.246, 3.088, 5.964], [4.482, 1.883, 6.068], [7.182, 4.684, 6.246], [7.44, 3.705, 11.662], [3.28, 2.509, 10.086], [0.291, 10.341, 7.727], [3.583, 8.041, 5.61], [9.866, 8.601, 6.021], [5.073, 6.066, 6.175], [10.054, 2.414, 5.665], [9.976, 4.512, 11.446], [2.049, 4.566, 11.643], [4.546, 1.852, 9.24], [5.847, 2.488, 9.992], [5.875, 2.416, 5.384], [7.478, 7.368, 6.212], [3.532, 6.531, 6.215], [8.811, 2.454, 8.295], [4.309, 7.975, 11.805], [6.568, 6.095, 6.749], [8.701, 3.714, 9.284], [2.223, 10.009, 10.269], [2.051, 1.779, 13.954], [2.935, 6.519, 7.735], [3.578, 5.002, 9.619], [10.207, 0.818, 5.327], [3.209, 9.513, 6.198], [2.841, 3.123, 13.901], [10.184, 8.426, 11.404], [0.657, 9.363, 12.296], [2.104, 0.979, 12.547], [9.017, 1.143, 9.23], [2.65, 5.409, 5.401], [6.499, 6.269, 8.37], [4.574, 0.258, 9.437], [4.184, 0.282, 5.823], [2.167, 3.931, 5.942], [0.98, 5.517, 9.46], [8.343, 9.506, 7.839], [10.048, 2.59, 7.275], [7.646, 6.908, 9.309], [5.89, 1.892, 12.635], [9.527, 10.202, 8.737], [8.011, 5.918, 10.504], [0.786, 3.398, 5.238], [3.354, 3.967, 10.822], [2.105, 10.003, 11.902], [9.934, 9.223, 9.988], [4.136, 8.249, 10.166], [0.746, 5.436, 11.066], [2.064, 4.099, 7.576], [3.51, 9.529, 9.377], [3.376, 9.168, 12.473], [1.741, 9.798, 5.603], [8.535, 4.418, 10.721], [8.673, 8.107, 7.045], [3.147, 9.31, 7.8], [0.466, 6.982, 11.433], [5.888, 8.188, 12.235], [7.259, 8.709, 11.566], [3.262, 2.797, 5.537], [2.335, 5.307, 8.647], [7.171, 8.294, 9.992], [9.327, 0.422, 16.281], [5.991, 3.031, 11.516], [8.723, 8.16, 12.065], [0.245, 10.005, 6.137], [3.791, 2.711, 24.601], [1.893, 10.37, 17.675], [7.997, 7.022, 18.653], [1.35, 2.71, 24.662], [8.71, 0.879, 20.445], [2.499, 4.46, 24.236], [8.999, 7.96, 22.647], [0.935, 9.655, 19.434], [-0.089, 6.209, 23.137], [9.04, 9.715, 24.598], [4.914, 6.204, 20.971], [2.428, 9.765, 20.762], [4.971, 9.715, 20.949], [7.384, 1.098, 18.871], [9.993, 4.684, 18.809], [9.039, 2.714, 24.6], [6.598, 2.712, 24.655], [2.498, 0.96, 24.235], [6.279, 0.962, 22.836], [7.549, 6.15, 20.904], [7.745, 4.461, 24.229], [3.598, 4.584, 20.547], [1.35, 9.708, 24.66], [-0.088, 2.712, 23.131], [9.002, 0.968, 22.644], [0.673, 2.81, 19.068], [3.685, 0.888, 20.605], [7.647, 9.516, 20.235], [2.194, 1.833, 19.816], [5.253, 7.959, 19.08], [2.498, 7.958, 24.237], [8.607, 3.368, 16.248], [1.081, 6.28, 19.383], [5.161, 6.212, 23.127], [6.275, 4.462, 22.838], [7.746, 7.961, 24.229], [8.001, 7.235, 15.751], [6.154, 2.696, 19.243], [3.751, 0.962, 22.65], [1.528, 6.271, 17.307], [6.599, 6.212, 24.653], [3.792, 9.714, 24.607], [8.79, 7.814, 20.432], [3.75, 7.966, 22.65], [3.688, 8.016, 20.498], [7.748, 0.962, 24.227], [1.027, 0.961, 22.846], [-0.086, 9.709, 23.131], [10.175, 6.174, 20.96], [8.733, 4.453, 20.537], [2.464, 6.302, 20.848], [5.161, 2.712, 23.128], [4.756, 2.755, 20.949], [10.153, 2.84, 20.873], [7.585, 2.687, 20.784], [1.025, 4.462, 22.85], [1.352, 6.209, 24.668], [3.794, 6.212, 24.604], [10.092, 9.681, 21.026], [6.6, 9.712, 24.655], [7.388, 9.393, 17.241], [10.212, 0.881, 19.114], [8.996, 4.468, 22.645], [3.748, 4.466, 22.647], [9.04, 6.211, 24.609], [7.42, 4.359, 18.918], [1.027, 7.956, 22.848], [6.143, 9.869, 18.831], [5.16, 9.713, 23.132], [6.231, 6.167, 19.288], [4.869, 4.541, 19.012], [6.277, 7.963, 22.838], [3.012, 9.958, 16.373], [10.343, 8.427, 15.913], [10.313, 8.01, 19.069], [5.679, 2.844, 17.12], [6.251, 5.746, 17.064], [0.484, 2.479, 17.026], [4.664, 3.979, 11.801], [4.603, 9.788, 17.08], [2.499, 8.388, 15.771], [3.585, 5.053, 13.791], [8.486, 8.895, 15.916], [2.707, 0.748, 15.094], [7.304, 10.302, 11.908], [8.006, 9.562, 14.34], [8.245, 1.712, 14.238], [10.052, 5.762, 15.666], [6.961, 0.679, 13.575], [0.938, 6.845, 15.755], [9.739, 2.064, 15.785], [4.896, 0.982, 19.021], [5.263, 4.406, 16.339], [1.991, 4.371, 19.356], [2.291, 8.003, 19.05], [3.573, 4.852, 16.175], [5.757, 0.275, 14.714], [8.509, 5.414, 17.192], [1.834, 6.244, 14.355], [0.462, 2.017, 14.367], [5.633, 4.418, 14.607]]}, "run_times": ["melt and quench of 2 cells with the learned potential PET-MAD, 64 runs (173 atoms): 2,756 to 6,761 s each on 4 vCPUs (AMD EPYC, Intel Xeon).", "r²SCAN relaxation, 127 runs (173 atoms): 136 to 1,190 s each on 16 vCPUs (AMD EPYC, Intel Xeon).", "HSE06 single point, 4 runs (173 atoms): 491 to 932 s each on 16 vCPUs (AMD EPYC, Intel Xeon)."]}